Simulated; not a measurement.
{"formula": "Ba3Sr4(BO3)3F5", "space_group": "P6_3mc", "property": "refractive index and optical absorption", "method": {"name": "r²SCAN by independent particles, moved to HSE06's gap, without excitons, local fields, phonons or spin–orbit coupling", "program": "dft", "known_error": "In our tests on 54 crystals with direct gaps over 1.2 eV, it missed the refractive index measured below the gap by 3% on average, while Abbe numbers were about a quarter too high, and absorption near the edge was often only half the measured."}, "notes": ["The onsets share the error of HSE06's gap. In our tests on 19 crystals other than halides to which it gave over 6 eV, HSE06 missed the measured gap, mostly an edge of absorption, by 0.65 eV on average, and was usually too narrow.", "The remaining notes are on the crystal's structure and ground state.", "A crystal with this formula and space group has been made, but this one began from another, predicted structure, and needn't have the same arrangement of atoms.", "The gap in r²SCAN is typically 20 to 30% too narrow, by our tests."], "values": {"refractive_index_at_long_wavelengths": 1.67, "electronic_permittivity": 2.79, "refractive_index_at_589_nm": 1.68, "refractive_index_at_589_nm_by_polarisation": {"across c": 1.67, "along c": 1.7}, "birefringence_at_long_wavelengths": 0.025, "birefringence_at_589_nm": 0.027, "abbe_number": 66, "onset_of_direct_absorption_at_1_per_μm_eV": 6.66, "onset_above_band_gap_eV": 0.47, "onset_of_direct_absorption_at_10_per_μm_eV": 7.37, "direct_absorption_at_589_nm_per_μm": 0, "efficiency_of_an_ideal_solar_cell_0.5_μm_thick_by_direct_absorption_percent": 0.0}, "structure": {"cell": {"a": 10.731, "c": 7.049}, "sites": [["Ba", "6c", 0.1409, 0.8591, 0], ["Sr", "2b", "1/3", "2/3", 0.2306], ["Sr", "6c", 0.4642, 0.5358, 0.6582], ["B", "6c", 0.1889, 0.8111, 0.4383], ["O", "6c", 0.1657, 0.8343, 0.6241], ["O", "12d", 0.0906, 0.402, 0.3444], ["F", "2a", 0, 0, 0.3994], ["F", "2b", "1/3", "2/3", 0.579], ["F", "6c", 0.4223, 0.5777, 0.9831]], "relaxed_in": "r²SCAN", "starting_structure": "a calculated one from the Materials Project"}, "ground_state": {"method": "r²SCAN", "program": "dft", "energy_above_hull_meV_per_atom": 0, "magnetic_order": "none"}, "notes_on_the_results": {"notes": ["Every transition is moved up by 1.14 eV, which makes the least direct gap 6.20 eV, as in HSE06. That is also its band gap, to within 0.02 eV.", "The transition across r²SCAN's least direct gap, at Γ, is forbidden or nearly so: its Kane energy 2|p|²/m is under 0.01 eV. The first transition at that point whose mean Kane energy is 1 eV or more lies 1.11 eV higher.", "Direct absorption that is under 1 per μm, but can still matter in a thick piece, begins at the least direct gap of 6.20 eV.", "Some polarisation reaches 1 per μm at 6.62 eV, and at 6.92 eV all of them do, a spread of 0.30 eV. By axis, it is first reached at 6.92 eV across c and 6.62 eV along c.", "Up to 13 eV, the mean ε₂, smoothed by 0.1 eV, has peaks of 3.7 at 9.7 eV and 3.0 at 11.6 eV."]}, "run_times": {"this_property": ["HSE06 single point with band energies (48 atoms, 12 k-points, bands at 4 k-points): 71 s on 16 vCPUs (AMD EPYC).", "r²SCAN single point with independent-particle optics (48 atoms, 36 k-points, 386 bands, k·p interpolation between the k-points): 9.5 min on 4 vCPUs (Intel Xeon).", "r²SCAN single point with independent-particle optics (48 atoms, 36 k-points, 1 k-point for the optics, 162 empty bands): 33 s on 16 vCPUs (AMD EPYC).", "Together these used 66 vCPU-minutes."]}}